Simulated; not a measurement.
{"formula": "BaAg4Br6", "space_group": "I-42m", "property": "orbital make-up of the electronic states", "method": {"name": "r²SCAN+rVV10, with Löwdin's projections of the states", "program": "our DFT code", "known_error": "In our tests on 61 crystals, our DFT code and VASP agreed within 0.05 eV on a centre and 1 point on a share nine times in ten, but another choice of orbitals often changes a share by 10 to 60% of itself, and typically moves a centre by 0.1 eV, or by 0.3 for an early metal's d and 0.7 for a metal's p."}, "notes": ["Our DFT code projects the states on free atoms' orbitals, made orthogonal by Löwdin's method, and our own script averages over energy, so counts and shares are approximate.", "A shell's centre is the mean energy of the middle 80% of its filled states, over all its element's atoms, and its marks are the means around their 10% and 90% points. Its count includes its share of the bonds, so a formally empty shell has one too.", "Energies are from the valence-band top, and states are counted down to −12 eV, or −17 for Ba 5p and Br 4p. A shell may have gaps between its marks, so its centre is a mean and needn't be a level. Weight in a distant band can pull a mark far out, and the centre too.", "The shares of the highest filled and the lowest empty state are means over any states that are degenerate with them. Those within 0.3 eV can differ, since a flatter band nearby can outweigh that state.", "The empty d shell of Ba is projected on for the shares, and not for the counts.", "The d shell of Ba is wide enough to take in part of the neighbours' states, so its weight in the filled states can be too high.", "These states are calculated without spin–orbit coupling, which would split Ba 5p and Br 4p.", "The remaining notes are on the crystal's structure and ground state.", "r²SCAN+rVV10 puts Cu's and Ag's filled d levels too high, so such a compound's gap is typically 1 to 2 eV too narrow, and can close."], "caution": "Some of these results are doubtful; see the notes after them.", "values": {"filled_shells": {"Ag 4d": {"electrons_per_atom": 9.9, "centre_eV": -2.43, "lower_mark_eV": -3.8, "upper_mark_eV": -0.9}, "Ba 5p": {"electrons_per_atom": 6.0, "centre_eV": -12.33, "lower_mark_eV": -12.7, "upper_mark_eV": -12.2}, "Br 4p": {"electrons_per_atom": 5.6, "centre_eV": -2.43, "lower_mark_eV": -4.1, "upper_mark_eV": -0.6}}, "shares_within_0.3_eV_of_the_valence_band_top_percent": {"Br 4p": 57, "Ag 4d": 41, "Ba 5d": 1, "the rest": 2}, "shares_within_0.3_eV_of_the_conduction_band_bottom_percent": {"Br 4p": 13, "Ag 4d": 3, "Ba 5d": 1, "the rest": 83}, "shares_of_the_highest_filled_state_percent": {"Br 4p": 59, "Ag 4d": 41, "the rest": 1}, "shares_of_the_lowest_empty_state_percent": {"Br 4p": 9, "Ag 4d": 4, "Ba 5d": 1, "the rest": 87}}, "structure": {"cell": {"a": 5.557, "c": 21.428}, "sites": [["Ag", "8i", 0.181, 0.181, 0.3304], ["Ba", "2a", 0, 0, 0], ["Br", "4e", 0, 0, 0.2271], ["Br", "8h", 0, 0.5, 0.0868]], "relaxed_in": "r²SCAN+rVV10", "starting_structure": "a calculated one from the Alexandria database"}, "ground_state": {"method": "r²SCAN+rVV10", "program": "our DFT code", "energy_above_hull_meV_per_atom": 60, "magnetic_order": "none"}, "notes_on_the_results": {"notes": ["The highest energy at which Ba 5p holds most of the states is −12.18 eV, and the next band begins 7.50 eV above that.", "The rest of the states lies in shells that aren't named, such as most elements' outer s, or in no orbital, as between the atoms. At the conduction-band bottom it is so large that the named shells are a poor description. Most metals' empty p shells aren't projected on, so their neighbours' counts and shares take in part of that weight."]}, "run_times": {"this_property": ["Our DFT code, r²SCAN+rVV10 single point with density of states, 2 runs (11 atoms, 5×5×5 k-mesh, 11×11×11 k-mesh for the density of states): 59 to 62 s each on 16 vCPUs (Intel Xeon).", "Of these, the runs added for the analysis of the shells (methods run: r²SCAN+rVV10) used 17 vCPU-minutes.", "Of these, the runs added for the analysis of the band edges (methods run: r²SCAN+rVV10) used 16 vCPU-minutes.", "A calculation may also rest on runs that weren't added for it."]}}